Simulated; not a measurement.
{"formula": "GdMnFeSi2", "space_group": "I-4m2", "property": "magnetic ground state among collinear orders", "method": {"name": "r²SCAN", "program": "dft", "known_error": "On metals of V to Ni other than oxides and halides in our tests, it told rightly whether a magnet has a net moment or is an antiferromagnet in 82 of 96, made strong magnets' net moments 14% too large on average, and gave moments to 13 of 22 that have no magnetic order. Its competing phases and elements may have used any of our builds. Put on one zero, their energies agreed within 0.13 meV per atom in nine of ten, but about one magnetic run in fifty ended in another state."}, "notes": ["The moments are spins alone, and a site's is that within a sphere whose radius is about 0.4 of its atom's shortest bond.", "r²SCAN puts the magnetic metals Cr, Fe and Co too low in energy beside many of their compounds, so one that has been made can seem unstable, most of all where that element is among its competing phases.", "Plain r²SCAN's moments in the antiferromagnetic metals that we tested were about right where the measured ones are large, but 1 to 2 μB too high where those are about 2 μB or less. Plain r²SCAN also gives moments, small or large, to many metals that have no magnetic order."], "caution": "Some of these results are doubtful; see the notes after them.", "structure": {"cell": {"a": 3.941, "c": 10.405}, "sites": [["Gd", "2a", 0, 0, 0], ["Mn", "2c", 0, 0.5, 0.25], ["Fe", "2d", 0, 0.5, 0.75], ["Si", "4e", 0, 0, 0.383]], "relaxed_in": "r²SCAN", "starting_structure": "a calculated one from the Open Quantum Materials Database"}, "values": {"magnetic_order": "antiferromagnetic", "kind_of_order_is_decided_in_this_method": true, "net_moment_μB_per_formula_unit": 0.0, "site_moments_μB": {"Gd": [7.1, -7.1], "Mn": [3.04, -3.04], "Fe": [2.38, -2.38], "Si": [0.05, -0.05, 0.02, -0.02]}, "list_of_orders": [{"order": "the ground state's order (spins opposed in half of the Fe–Mn pairs at 2.79 Å and 3/4 of the Gd–Mn pairs at 3.26 Å)", "energy_meV_per_magnetic_atom": -30}, {"order": "spins opposed in half of the Fe–Mn pairs at 2.79 Å and 1/4 of the Gd–Mn pairs at 3.26 Å", "energy_meV_per_magnetic_atom": -28}, {"order": "Gd opposed to Mn and Fe (spins opposed in none of the Fe–Mn pairs at 2.79 Å and all of the Gd–Mn pairs at 3.26 Å)", "energy_meV_per_magnetic_atom": -12.9}, {"order": "parallel spins", "energy_meV_per_magnetic_atom": 0}, {"order": "Gd opposed to Mn (spins opposed in all of the Fe–Mn pairs at 2.79 Å and all of the Gd–Mn pairs at 3.26 Å) (0.2 μB on Fe)", "energy_meV_per_magnetic_atom": 10.8}, {"order": "Fe opposed to Gd and Mn (spins opposed in all of the Fe–Mn pairs at 2.79 Å and none of the Gd–Mn pairs at 3.26 Å)", "energy_meV_per_magnetic_atom": 29}]}, "ground_state": {"method": "r²SCAN", "program": "dft", "energy_above_hull_meV_per_atom": 1}, "notes_on_the_results": {"notes": ["By their coarse meshes of k-points, the list's energies can be several meV off.", "Mn and Fe spins are opposed in half of the Fe–Mn pairs at 2.79 Å and in half of the Fe–Fe pairs at 3.94 Å. Gd spins are opposed in half of the Gd–Gd pairs at 3.94 Å and in all at 5.57 Å. The spins form alternating (101) layers, 0.9 to 1.8 Å apart.", "This is the lowest state found from 27 collinear starts. The list's distances and energies, per Gd or Mn or Fe atom, are from rougher runs with fewer k-points, on one structure close to the final one. With the two compared states relaxed and with the full k-points, this state lies 24 meV per Gd or Mn or Fe atom below the state whose large Gd and Mn spins are parallel. The list leaves out further states, from +26 up.", "In its magnetic order, a distortion strains the crystal by up to 1.1% and shifts atoms by up to 0.05 Å, which is averaged out in the structure that is given."]}}